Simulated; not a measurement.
{"formula": "CdZnTe2", "space_group": "Cm", "property": "Seebeck coefficient against doping and temperature", "of": {"carriers": "electrons"}, "method": {"name": "Boltzmann equation at a constant relaxation time, on r²SCAN's bands with spin–orbit coupling and without rVV10", "program": "The DFT code and BoltzTraP2 26.3.1"}, "notes": ["BoltzTraP2 interpolated the bands from 284 k-points that symmetry leaves distinct, and misses further points near the edges by about 1 meV.", "Each mass is that of one parabolic band with as many electrons and the same conductivity or Seebeck coefficient.", "The values without an axis are for grains of all orientations side by side. In so low a symmetry the axes are the conductivity's principal ones, which are found anew at each doping and temperature.", "While one sign of carrier conducts, the coefficient depends on how the relaxation time changes with energy, and not on its length. The second set of values has scattering in proportion to the density of states, which in doped crystals missed measurements by more, nearly always falling short, and sometimes had the wrong sign.", "Doping only moves the Fermi level in the static crystal's bands, which is crude at 10²¹ per cm³. Phonon drag and polarons are left out, and whether the crystal can be so doped or so heated isn't calculated.", "The remaining notes are on the crystal's structure and ground state.", "The gap in r²SCAN+rVV10 is typically 20 to 30% too narrow, by our tests.", "With spin–orbit coupling a gap in r²SCAN+rVV10 is usually too narrow, so it needn't be nearer the real one than the gap without."], "caution": "Some of these results are doubtful; see the notes after them.", "structure": {"cell": {"a": 14.74, "b": 4.433, "c": 7.747, "beta": 99.74}, "sites": [["Cd", "2a", 0, 0, 0], ["Cd", "2a", 0.2449, 0, 0.7371], ["Zn", "2a", 0.4938, 0, 0.4858], ["Zn", "2a", 0.7488, 0, 0.2468], ["Te", "2a", 0.1938, 0, 0.0712], ["Te", "2a", 0.4383, 0, 0.7911], ["Te", "2a", 0.6753, 0, 0.5347], ["Te", "2a", 0.9306, 0, 0.3174]], "relaxed_in": "r²SCAN+rVV10", "starting_structure": "a calculated one from the Alexandria database"}, "values": {"net_doping_per_cm3": [1e+18, 1e+19, 1e+20, 1e+21], "seebeck_coefficient_microvolt_per_K": {"300 K": [-206, -68, null, null], "600 K": [-296, -126, null, null], "900 K": [-354, -174, -80, null]}, "seebeck_coefficient_with_scattering_by_density_of_states_microvolt_per_K": {"300 K": [-156, -34, null, null], "600 K": [-236, -74, null, null], "900 K": [-288, -110, 3, null]}, "seebeck_coefficient_by_axis_microvolt_per_K": {"best conducting": {"300 K": [-206, -68, null, null], "600 K": [-296, -126, null, null], "900 K": [-355, -175, -85, null]}, "second": {"300 K": [-206, -68, null, null], "600 K": [-296, -126, null, null], "900 K": [-354, -174, -81, null]}, "third": {"300 K": [-206, -68, null, null], "600 K": [-296, -126, null, null], "900 K": [-354, -174, -73, null]}}, "conductivity_over_relaxation_time_1e18_per_ohm_m_s": {"300 K": [0.26, 2.2, null, null], "600 K": [0.23, 2.1, null, null], "900 K": [0.21, 1.9, 13, null]}, "conductivity_over_relaxation_time_by_axis_1e18_per_ohm_m_s": {"best conducting": {"300 K": [0.26, 2.2, null, null], "600 K": [0.24, 2.1, null, null], "900 K": [0.21, 2.0, 13, null]}, "second": {"300 K": [0.26, 2.2, null, null], "600 K": [0.23, 2.1, null, null], "900 K": [0.21, 1.9, 13, null]}, "third": {"300 K": [0.25, 2.2, null, null], "600 K": [0.23, 2.0, null, null], "900 K": [0.21, 1.9, 12, null]}}, "undoped_seebeck_coefficient_microvolt_per_K": {"600 K": -675, "900 K": -435}, "undoped_seebeck_coefficient_with_scattering_by_density_of_states_microvolt_per_K": {"600 K": -998, "900 K": -667}, "undoped_seebeck_coefficient_by_axis_microvolt_per_K": {"best conducting": {"600 K": -627, "900 K": -413}, "second": {"600 K": -697, "900 K": -450}, "third": {"600 K": -704, "900 K": -444}}, "undoped_conductivity_over_relaxation_time_1e18_per_ohm_m_s": {"600 K": 2.7e-05, "900 K": 0.0025}, "undoped_conductivity_over_relaxation_time_by_axis_1e18_per_ohm_m_s": {"best conducting": {"600 K": 2.8e-05, "900 K": 0.0025}, "second": {"600 K": 2.7e-05, "900 K": 0.0025}, "third": {"600 K": 2.7e-05, "900 K": 0.0024}}, "undoped_carriers_of_each_sign_per_cm3": {"600 K": 97000000000000.0, "900 K": 9600000000000000.0}, "fermi_level_above_the_conduction_band_bottom_eV": {"300 K": [0.02, 0.15, null, null], "600 K": [-0.04, 0.13, null, null], "900 K": [-0.12, 0.1, 0.48, null]}, "conductivity_mass_in_electron_masses": {"300 K": [0.11, 0.13, null, null], "600 K": [0.12, 0.13, null, null], "900 K": [0.13, 0.15, 0.22, null]}, "seebeck_mass_in_electron_masses": {"300 K": [0.1, 0.11, null, null], "600 K": [0.11, 0.11, null, null], "900 K": [0.11, 0.12, 0.2, null]}, "highest_power_factor_over_relaxation_time_1e10_W_per_m_K2_s": {"300 K": 1.2, "600 K": 3.3, "900 K": 8.5}, "doping_at_that_power_factor_per_cm3": {"300 K": 3e+18, "600 K": 9e+18, "900 K": 1e+20}, "seebeck_coefficient_at_that_power_factor_microvolt_per_K": {"300 K": -135, "600 K": -136, "900 K": -80}, "with_a_coefficient_of_at_least_100_microvolt_per_K": {"highest_power_factor_over_relaxation_time_1e10_W_per_m_K2_s": {"900 K": 6.2}, "doping_at_that_power_factor_per_cm3": {"900 K": 3e+19}, "seebeck_coefficient_at_that_power_factor_microvolt_per_K": {"900 K": -119}}, "gap_of_these_bands_eV": 1.19}, "ground_state": {"method": "r²SCAN+rVV10", "program": "dft", "energy_above_hull_meV_per_atom": 8, "magnetic_order": "none"}, "notes_on_the_results": {"notes": ["The bands have a gap of 1.19 eV, against a gap of 1.44 eV without spin–orbit coupling.", "Within 0.3 eV of their bottom, the conduction bands have minima at Γ (one valley).", "The undoped values hang on the gap, and the coefficient above all on the assumption that electrons and holes have the same relaxation time. At 600 and 900 K they hold only for a perfect crystal, since a real one's defects can outnumber so few carriers. At 600 K the coefficient can be tens of μV/K off, since the sums count no state over 18 kT from the Fermi level. At 300 K the gap is too wide for the sums to give them.", "A null Seebeck coefficient at one doping is where the Fermi level would lie over 0.5 eV beyond the gap, which wasn't calculated.", "The highest power factor is sought among the dopings of 10¹⁷ to 10²¹ per cm³ that give the coefficient the carriers' own sign, and leave the Fermi level within 0.5 eV of the gap. At 900 K it is still rising at one of those limits. At 900 K its coefficient is under 100 μV/K in size, so the carriers' own conduction of heat would leave a poor thermoelectric."], "on_the_method": {"known_error": "In our only tests with gaps over 1 eV in r²SCAN, on three oxides and TiCoSb, whose gaps reach 2.2 eV, it fell short of all 14 measured coefficients, typically by a third."}}, "run_times": {"this_property": ["r²SCAN single point, 2 runs (8 atoms): 8 s (36 k-points) and 20 s (160 k-points) on 4 vCPUs (AMD EPYC).", "r²SCAN single point with band energies, 2 runs (8 atoms, 36 k-points): 9 s (bands at 11 k-points) and 29 s (bands at 100 k-points) on 4 vCPUs (AMD EPYC).", "r²SCAN+SOC single point with band energies, 4 runs (8 atoms, 36 k-points): from 23 s (bands at 42 k-points) to 45 s (bands at 104 k-points) on 16 vCPUs (AMD EPYC), summing to 2.4 min.", "BoltzTraP2, band interpolation and Boltzmann transport (8 atoms, 16 bands, 284 irreducible k-points): 21 s on 4 vCPUs (AMD EPYC).", "BoltzTraP2, band interpolation and search for valleys (8 atoms, 16 bands, 284 irreducible k-points): 11 s on 4 vCPUs (AMD EPYC).", "Together these used 44 vCPU-minutes."]}}